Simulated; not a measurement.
{"formula": "KSrAsCl6", "space_group": "P312", "property": "effective masses", "method": {"name": "r²SCAN+rVV10 without spin–orbit coupling or phonons, as the bare bands' conductivity masses, averaged over each edge's carriers at 300 K", "program": "The DFT code and BoltzTraP2 26.3.1", "known_error": "We have no test on bands as narrow as its holes', whose masses depend strongly on the functional, and whose real carriers often hop as small polarons, while in our tests the electrons' masses of 12 semiconductors were 8% off HSE06's."}, "notes": ["A carrier's mass is the harmonic mean over directions.", "The distance to the next band is the least at one k-point, among the states within 0.1 eV of the edge.", "A density-of-states mass gives the effective density of states at 300 K, and can lie under the conductivity mass where a band isn't parabolic.", "Coordinates of k are in the reciprocal axes of the conventional cell.", "The remaining notes are on the crystal's structure and ground state.", "The gap of a halide in r²SCAN+rVV10 is typically 25 to 35% too narrow, by our tests."], "values": {"electron_mass_mₑ": 1.8, "electron_masses_by_direction_mₑ": {"in the ab plane": 2.4, "along c": 1.2}, "electron_density_of_states_mass_mₑ": 3.0, "effective_density_of_conduction_states_at_300_K_per_cm3": 1.3e+20, "conduction_bottom_at": "near k = (0.33, 0.33, 0.24)", "distance_to_the_next_conduction_band_eV": 0.13, "hole_mass_mₑ": 4.9, "hole_masses_by_direction_mₑ": {"in the ab plane": 7.9, "along c": 2.8}, "hole_density_of_states_mass_mₑ": 4.4, "effective_density_of_valence_states_at_300_K_per_cm3": 2.3e+20, "valence_top_at": "A", "distance_to_the_next_valence_band_eV": 0.79}, "structure": {"cell": {"a": 7.049, "c": 6.383}, "sites": [["K", "1a", 0, 0, 0], ["Sr", "1d", "1/3", "2/3", 0.5], ["As", "1f", "2/3", "1/3", 0.5], ["Cl", "6l", 0.3834, 0.0393, 0.7298]], "relaxed_in": "r²SCAN+rVV10", "starting_structure": "a calculated one from the Alexandria database"}, "ground_state": {"method": "r²SCAN+rVV10", "program": "dft", "energy_above_hull_meV_per_atom": 85, "magnetic_order": "none"}, "run_times": {"this_property": ["r²SCAN+rVV10 single point with band energies, 2 runs (9 atoms, 4×4×4 k-mesh): 19 s (bands at 1 k-point) and 21 s (bands at 37 k-points) on 4 vCPUs (Intel Xeon).", "r²SCAN+rVV10 single point with band energies, 4 runs (9 atoms, 4×4×4 k-mesh): from 10 s (bands at 135 k-points) to 20 s (bands at 320 k-points) on 16 vCPUs (Intel Xeon), summing to 58 s.", "BoltzTraP2, band interpolation and Boltzmann transport (9 atoms, 4 bands, 347 irreducible k-points): 4 s on 4 vCPUs (Intel Xeon).", "Together these used 18 vCPU-minutes."]}}